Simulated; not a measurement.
{"formula": "VPt12Zn3", "space_group": "P4/mmm", "property": "altermagnetism and spin splitting", "method": {"name": "r²SCAN", "program": "dft", "known_error": "Its classing of a given order agreed with a second analysis for all 137 antiferromagnets in our tests, so it is as sure as the calculated order and structure."}, "notes": ["In the calculated order, spins are parallel out to 14.03 Å, and opposed in 1/3 of the V–V pairs at 15.57 Å and in half at 16.05 Å. The real crystal's pattern can be another.", "The values leave out spin–orbit coupling.", "The remaining notes are on the crystal's structure and ground state.", "r²SCAN can give a metal moments that are too large, or that the real one lacks, and can choose the wrong order."], "caution": "The crystal's structure or ground state is in some doubt; see the notes after the results.", "values": {"is_altermagnet": false, "largest_spin_moment_within_a_sphere_μB": 1.19}, "structure": {"cell": {"a": 3.891, "c": 15.577}, "sites": [["V", "1a", 0, 0, 0], ["Pt", "1c", 0.5, 0.5, 0], ["Pt", "1d", 0.5, 0.5, 0.5], ["Pt", "2h", 0.5, 0.5, 0.2486], ["Pt", "4i", 0, 0.5, 0.1223], ["Pt", "4i", 0, 0.5, 0.3747], ["Zn", "1b", 0, 0, 0.5], ["Zn", "2g", 0, 0, 0.2519]], "relaxed_in": "r²SCAN", "starting_structure": "a calculated one from the Alexandria database"}, "ground_state": {"method": "r²SCAN", "program": "dft", "energy_above_hull_meV_per_atom": 1, "magnetic_order": "antiferromagnetic", "kind_of_order_is_decided_in_this_method": false}, "notes_on_the_results": {"notes": ["It isn't an altermagnet, since a translation takes one spin's atoms to the other's, which makes the two spins' bands the same at every k-point. None of the orders that were searched is one.", "The remaining notes are on the crystal's structure and ground state.", "The magnetic order is undecided, since the lowest states are too close to rank with confidence."]}}